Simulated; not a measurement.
{"fragment": "cyclo[CH(SiI)CHCHCHCH]", "formula": "SiC5H5I", "face": "tetragonal WSi₂(112)", "about": "Part of a network of reactions for the thermal atomic layer deposition of WSi2 on itself. The slab was cut from the crystal at rev-vdW-DF2's lattice (a = 3.226, c = 7.858 Å), and is 8.4 Å thick, with its lowest 57% of atoms held and Si outermost. In rev-vdW-DF2 it had the lowest surface energy of 19 endings of 9 low-index faces that aren't polar, each in its smallest cell, at chemical potentials midway between those of the film's equilibria with its two neighbouring solids. In rev-vdW-DF2's tests of this slab with Cl, CO and an adatom, a finer k-mesh than the energies' moved an energy of adsorption by up to 0.005 eV (0.3%), a wider cell (where the site was the same) by 0.04 eV (2.4%), and more held layers by 0.09 eV (5.5%), where the percentages are of those energies' mean size. Its outer atoms shift off their symmetric places, in patterns that lie within 0.02 eV a cell of one another. The film is taken to be this form of the crystal, though it may grow in another, or be amorphous.", "method": "Plane-wave PAW DFT. rev-vdW-DF2 made the structures and vibrations, from starts that learned potentials proposed, and r²SCAN+rVV10, optB88-vdW and RPBE are single points on those structures. optB88-vdW is close kin to rev-vdW-DF2, so their agreement shows little, and RPBE has no dispersion, so it binds large fragments too weakly. A star marks what is adsorbed. Each fragment is alone in its cell on a clean face, where a film that grows is crowded and rough. Energies are electronic, with no zero-point energy unless they say so. The slab is W24Si60, with its lowest 48 atoms held, in a cell of 1.24 nm² by 25 Å, with a dipole correction. Its k-mesh is 2×2 shifted for structures and 3×3 for energies, which are extrapolated from a Gaussian smearing of 0.2 eV. Each energy had a search for lower electronic states. rev-vdW-DF2's also tested for a magnet, and the other methods have spin only where it found one. Free molecules and solids were relaxed in rev-vdW-DF2 too, in cells and meshes of their own, and each method has one cutoff for them and the slab. Atoms count as bonded within 1.22 times the sum of their covalent radii plus 0.1 Å, and hollows of different stacking aren't told apart. Wavenumbers are with the slab held still, so by the reduced mass the stretch of a bond to one of its atoms is too low, by up to about half where that atom is much the lighter.", "search": "The learned potential PET-MAD relaxed 64 starts, which were made by docking it at random sites. It then tried 32 changes to the lowest. Another learned potential relaxed 96 more starts. DFT relaxed 4 of the proposed structures.", "known_errors": ["Against 9 binding energies of H, O and small molecules on Ru, Rh and Ir, derived from measurements, the mean absolute error was 0.33 eV (29% of the mean size) in rev-vdW-DF2, 0.49 (43%) in r²SCAN+rVV10, 0.33 (29%) in optB88-vdW and 0.29 (25%) in RPBE. In rev-vdW-DF2, all of them were too strong. RPBE's error is mostly that of NH₃ and two alkanes, which it binds too weakly or not at all. In rev-vdW-DF2, 7 differences between them of over 0.2 eV (0.61 on average) were 25% off, and 100% had the right sign. So rev-vdW-DF2 missed our pass mark (0.2 eV and 25%, with differences under 50% off and 85% right in sign). Trends between faces are barely tested. No measured case had a halogen, a precursor or a large ligand, or was on Mo or a compound.", "A random 75 early fragments were searched again, about three times as hard and from another seed. In rev-vdW-DF2 that found a state over 0.1 eV lower (3% of a mean formation energy) in 6 of them, by at most 0.8 eV. The larger ones among them had had about 50 to 65 starts on PET-MAD, where later ones have 112."], "first_starts_that_became_something_else_on_PET-MAD": {"[I][Si]1[CH]2[CH][CH][CH][CH]21*": 14, "cyclo[CH(Si)CHCHCHCH]* + I*": 8, "cyclo[CCHCH(SiI)CHCH]* + H*": 2, "(Cp)* + SiI*": 1, "others": 2}, "formation_energy_eV": {"reaction": "HI(g) + SiH4(g) + 5 CH4(g) → cyclo[CH(SiI)CHCHCHCH]* + 10 H2(g)", "rev-vdW-DF2": 3.12, "r²SCAN+rVV10": 3.79, "optB88-vdW": 3.16, "RPBE": 5.41, "range": "2.29 eV, 59% of their mean size (0.67 eV without RPBE)", "signs": "agree"}, "in_rev-vdW-DF2": {"bonded": "Si to 2 Si and 1 W; C to 1 Si (×4)", "bonds_to_the_slab_Å": {"Si2–Si(s)": [2.35, 2.87], "Si2–W(s)": [2.57], "C5–Si(s)": [1.96], "C7–Si(s)": [1.99], "C9–Si(s)": [1.98], "C11–Si(s)": [1.95]}, "own_bonds_Å": {"I1–Si2": 2.54, "Si2–C3": 1.94, "C3–C5": 1.55, "C5–C7": 1.56, "C7–C9": 1.53, "C3–C11": 1.55, "C9–C11": 1.55}, "bader_charge_e": -2.3, "bader_charges_e": {"I1": -0.49, "Si2": 0.94, "C3": -0.58, "C5": -0.56, "C7": -0.54, "C9": -0.56, "C11": -0.59}, "work_function_eV": {"clean": 4.63, "with_it": 4.43}, "d_band_centre_of_the_bonded_atoms_when_clean_eV": -0.31, "largest_move_of_a_slab_atom_Å": 0.75, "poses_and_their_eV_above_it_on_the_structures_mesh": [["Si to 2 Si and 1 W; C to 1 Si (×4)", 0.0], ["I to 1 Si; Si to 2 Si and 1 W; C to 1 Si (×2)", 0.05], ["Si to 1 Si and 1 W; C to 1 Si (×2)", 0.34], ["Si to 2 Si and 1 W; C to 1 Si (×2)", 0.4]], "structure_Å": "I1 0.00 0.00 2.87; Si2 1.58 -1.31 1.38; C3 1.65 -3.05 2.23; H4 1.67 -2.95 3.33; C5 2.89 -3.83 1.70; H6 3.75 -3.72 2.39; C7 2.44 -5.33 1.63; H8 2.70 -5.83 2.58; C9 0.92 -5.28 1.41; H10 0.40 -6.07 1.98; C11 0.41 -3.86 1.78; H12 -0.36 -3.89 2.56; W(s) 1.37 -1.72 -1.15; Si(s) 3.47 -2.99 0.02; Si(s) 3.41 -0.44 0.21; Si(s) 3.12 -6.39 0.09; Si(s) 0.42 -5.88 -0.40; Si(s) -0.33 -3.19 0.10"}, "run_times": ["a search for a fragment's poses with the learned potential PET-MAD (96 atoms): 353 s on 16 vCPUs (AMD EPYC).", "relaxations with a learned potential, and not DFT (96 atoms): 21 s on one shared H100.", "rev-vdW-DF2 relaxation of a slab, 5 runs (84 to 96 atoms): 26 to 131 s each on 16 vCPUs (AMD EPYC).", "rev-vdW-DF2 single point on a slab, with a search for lower electronic states, 4 runs (84 to 96 atoms): 16 to 289 s each on 16 vCPUs (AMD EPYC).", "r²SCAN+rVV10 single point on a slab, with a search for lower electronic states, 2 runs (84 to 96 atoms): 82 to 101 s each on 16 vCPUs (AMD EPYC).", "optB88-vdW single point on a slab, with a search for lower electronic states, 2 runs (84 to 96 atoms): 29 to 50 s each on 16 vCPUs (AMD EPYC).", "RPBE single point on a slab, with a search for lower electronic states, 2 runs (84 to 96 atoms): 19 to 46 s each on 16 vCPUs (AMD EPYC).", "rev-vdW-DF2 force constants of an adsorbate by finite differences in the DFT code, 2 runs (96 atoms): 379 to 525 s each on 16 vCPUs (AMD EPYC)."]}